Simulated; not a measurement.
{"formula": "La6Mg23S", "space_group": "Fm-3m", "property": "electric field gradients and quadrupole couplings", "method": {"name": "r²SCAN", "program": "dft", "known_error": "In our tests on 74 crystals, 83 quadrupole couplings of various elements lay typically 10% from the measured ones, and within 25% four times in five, though small ones can be far off."}, "notes": ["The gradients are for atoms at rest. Vzz is the tensor's principal value of largest size. A coupling is the size of eQVzz/h, for the isotope's tabulated quadrupole moment Q (Stone, IAEA, INDC(NDS)-0833, 2021). A site's number counts its element's sites in the structure's order."], "caution": "Some of these results are doubtful; see the notes after them.", "values": {"sites": {"La": {"Vzz_1e21_V_per_m2": 3.1, "asymmetry": 0.0, "Vzz_axis": "along ⟨100⟩ (towards a neighbouring S)", "isotope": "139La", "quadrupole_coupling_size_MHz": 15.4, "highest_NQR_line_MHz": 3.3}, "Mg1": {"Vzz_1e21_V_per_m2": 0.0}, "Mg2": {"Vzz_1e21_V_per_m2": -0.45, "asymmetry": 0.28, "isotope": "25Mg", "quadrupole_coupling_size_MHz": 2.19, "highest_NQR_line_MHz": 0.646}, "Mg3": {"Vzz_1e21_V_per_m2": -0.24, "asymmetry": 0.0, "isotope": "25Mg", "quadrupole_coupling_size_MHz": 1.18, "highest_NQR_line_MHz": 0.354}, "Mg4": {"Vzz_1e21_V_per_m2": null}, "S": {"Vzz_1e21_V_per_m2": 0.0}}}, "structure": {"cell": {"a": 14.593}, "sites": [["La", "24e", 0.2983, 0, 0], ["Mg", "4a", 0, 0, 0], ["Mg", "24d", 0, 0.25, 0.25], ["Mg", "32f", 0.122, 0.122, 0.122], ["Mg", "32f", 0.3274, 0.3274, 0.3274], ["S", "4b", 0.5, 0.5, 0.5]], "relaxed_in": "r²SCAN", "starting_structure": "a guess, made by putting other elements into another crystal's structure, and relaxing or resizing it with learned potentials"}, "ground_state": {"method": "r²SCAN", "program": "dft", "energy_above_hull_meV_per_atom": 0, "magnetic_order": "none"}, "notes_on_the_results": {"notes": ["In 10²¹ V/m², Vzz comes out as −0.1 (asymmetry 0.00) at Mg4. That isn't given as a value, since it changes much with the k-points.", "Among the atoms of La, Vzz lies along 3 different directions.", "At Mg2 and Mg3, a coarser mesh of k-points may change the gradient by up to a quarter, or by 0.04 × 10²¹ V/m² where it is small."]}, "run_times": {"this_property": ["r²SCAN single point with electric field gradients (30 atoms, 5×5×5 k-mesh): 13 s on 16 vCPUs (AMD EPYC).", "r²SCAN single point with electric field gradients (30 atoms, 4×4×4 k-mesh): 34 s on 4 vCPUs (AMD EPYC).", "Together these used 5.7 vCPU-minutes."]}}